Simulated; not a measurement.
{"formula": "Mn3O4", "space_group": "I4_1/a", "property": "a calculation that gave no result", "of": {"calculation": "magnetocrystalline anisotropy", "settings": {"functional": "r2SCAN", "self-consistent": false}}, "method": {"name": "magnetocrystalline anisotropy, for the crystal as relaxed in r²SCAN+U (U = 1.7 eV on Mn)", "program": "dft"}, "notes": ["The remaining notes are on the crystal's structure and ground state.", "In our tests on oxides, the gap in r²SCAN with a U missed measured ones by 0.5 eV on average, and was about as often too wide as too narrow.", "r²SCAN+U can choose the wrong magnetic order, or give one to a crystal that really has none."], "caution": "The crystal's structure or ground state is in some doubt; see the notes after the results.", "structure": {"origin_choice": 2, "cell": {"a": 6.148, "c": 8.298}, "sites": [["Mn", "4a", 0, 0.25, 0.125], ["Mn", "8d", 0, 0, 0.5], ["O", "16f", 0.0338, 0.0192, 0.7317]], "relaxed_in": "r²SCAN+U (U = 1.7 eV on Mn)", "starting_structure": "a guess, made by putting other elements into another crystal's structure, and relaxing or resizing it with learned potentials"}, "ground_state": {"method": "r²SCAN+U", "program": "dft", "energy_above_hull_meV_per_atom": 13, "magnetic_order": "antiferromagnetic"}, "notes_on_the_results": {"notes": ["The anisotropy is not settled, since the spins' response to spin–orbit coupling comes out unstable. An unstable response may be the method's fault, or the calculated collinear order may be no minimum.", "The remaining notes are on the crystal's structure and ground state.", "The crystal lies 13 meV per atom above another structure of this formula, a measured one (COD 9001963) in space group I4_1/amd.", "In its magnetic order, a distortion shifts atoms by up to 0.01 Å, which is averaged out in the structure that is given."]}, "run_times": {"this_calculation": ["r²SCAN single point with force-theorem magnetic anisotropy, stopped by an error, 3 runs (28 atoms, 32 k-points, spin-polarised): 2.6 to 6.1 min each on 16 vCPUs (Intel Xeon), summing to 13 min."]}}